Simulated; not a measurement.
{"formula": "Y2Mo4O15", "space_group": "P2_1/c", "property": "a calculation that gave no result", "of": {"calculation": "a search for hops in a learned potential", "settings": {"ion": "O", "by": "interstitial"}}, "method": {"name": "a search for hops in a learned potential, for the crystal as relaxed in r²SCAN", "program": "UPET 0.3.1, and the DFT code"}, "notes": ["The remaining notes are on the crystal's structure and ground state.", "In a wide-gap oxide of Ti, V, Nb, Ta, Mo or W, the gap in r²SCAN is typically 0 to 15% below the measured edge of absorption, by our tests."], "structure": {"cell": {"a": 6.818, "b": 9.605, "c": 10.587, "beta": 105.27}, "sites": [["Y", "4e", 0.2892, 0.0231, 0.7246], ["Mo", "4e", 0.1196, 0.0962, 0.1551], ["Mo", "4e", 0.4195, 0.7435, 0.9893], ["O", "2a", 0, 0, 0], ["O", "4e", 0.0523, 0.0292, 0.2914], ["O", "4e", 0.1108, 0.2227, 0.6461], ["O", "4e", 0.2557, 0.6352, 0.3843], ["O", "4e", 0.2814, 0.6529, 0.0821], ["O", "4e", 0.3767, 0.0567, 0.1812], ["O", "4e", 0.3802, 0.168, 0.9006], ["O", "4e", 0.4791, 0.1266, 0.6039]], "relaxed_in": "r²SCAN", "starting_structure": "a measured one from the Crystallography Open Database"}, "ground_state": {"method": "r²SCAN", "program": "dft", "energy_above_hull_meV_per_atom": 0, "magnetic_order": "none"}, "notes_on_the_results": {"notes": ["No barrier is given for interstitial O, since the search in the learned potential failed to reach the saddle of a hop that may decide the barrier, and a second search, in PET-OMat, gave no sound path either. So DFT had no sound path to calculate. The search ran in the learned potential PET-MAD, in a supercell of 84 atoms that repeats every 11.0 Å, with the crystal's lattice held. The interstitial and its saddles were then relaxed again in a cell of 252 atoms (14.3 Å), whose energies are given. The potential has no notion of charge. The interstitial can rest in several forms. Form A is at (0.02, 0.93, 0.22), with 1 Mo at 2.00 Å and 1 O at 1.49 Å. Form B, which is 0.03 eV higher, is at (0.11, 0.11, 0.33), with 1 Mo at 1.90 Å and 1 O at 1.48 Å. Form C, which is 0.06 eV higher, is a pair of O atoms 1.52 Å apart that share one O5 site. Form D, which is 0.07 eV higher, is at (0.21, 0.60, 0.02), with 1 Mo at 2.00 Å and 1 O at 1.50 Å. Form E, which is 0.09 eV higher, is at (0.72, 0.22, 0.19), with 1 Mo at 1.96 Å and 1 O at 1.50 Å. Form G, which is 0.16 eV higher, is at (0.39, 0.26, 0.34), with 1 Mo at 1.97 Å and 1 O at 1.50 Å. Form H, which is 0.16 eV higher, is at (0.31, 0.26, 0.43), with 1 Mo at 1.94 Å and 1 O at 1.48 Å. Form I, which is 0.23 eV higher, is at (0.08, 0.28, 0.23), with 1 Mo at 1.94 Å and 1 O at 1.49 Å. Form J, which is 0.26 eV higher, is at (0.07, 0.25, 0.04), with 1 Mo at 1.95 Å and 1 O at 1.48 Å. Form N, which is 0.42 eV higher, is at (0.21, 0.01, 0.34), with 1 Mo at 1.93 Å and 1 O at 1.47 Å. Form O, which is 0.42 eV higher, is at (0.64, 0.07, 0.06), with 1 Mo at 1.96 Å and 1 O at 1.49 Å. Form P, which is 0.44 eV higher, is at (0.35, 0.09, 0.08), with 1 Mo at 2.00 Å and 1 O at 1.48 Å. Form F is 0.15 eV higher, K is 0.28 eV higher, L is 0.31 eV higher, M is 0.36 eV higher, Q is 0.67 eV higher, R is 0.71 eV higher, S is 0.79 eV higher, T is 0.97 eV higher, U is 1.00 eV higher, V is 1.02 eV higher and W is 1.22 eV higher. Energies are counted from the interstitial's lowest form. The interstitial's lowest hops are one from form I to form J, in which 2 atoms move together, by 1.14 and 1.00 Å, with its saddle at 0.26 eV; one from form G to form H, in which 2 atoms move together, by 0.98 and 0.94 Å, at 0.34 eV; one from form E to form O, in which 2 atoms move together, by 1.14 and 1.00 Å, at 0.47 eV; one from form B to form N, in which 2 atoms move together, by 1.09 and 0.89 Å, at 0.58 eV; one from form G to form P, in which 2 atoms move together, by 2.13 and 0.98 Å, at 1.12 eV. Of 120 candidate hops, 13 were followed to a saddle. As the potential relaxes them, without DFT, the hops that it followed to a saddle cross the crystal along c at 1.16 eV, which is at best an upper limit. That figure doesn't count as a value. Halfway along, and roughly relaxed by the potential in the smaller cell, 5 hops whose saddles weren't reached lie at 0.24 eV, 0.42 eV, 0.42 eV, 0.49 eV and 0.53 eV. The search broke down there, so that is no result. 2 of their bands had their highest images at 9.55 eV and 3.21 eV when given up, which is no result either. The search was then repeated with PET-OMat as the potential. As the potential relaxes them, without DFT, the hops that it followed to a saddle cross the crystal along b at 0.92 eV, which fails a check and may be far off. That figure doesn't count as a value. Halfway along, and roughly relaxed by the potential in the smaller cell, 3 hops whose saddles weren't reached lie at 0.28 eV (though its saddle is probably over 0.32), 0.28 eV (though its saddle is probably over 0.41) and 0.45 eV. The search broke down there, so that is no result. Their bands had their highest images at 9.53 eV, 10.76 eV and 5.17 eV when given up, which is no result either. Every barrier, place, length and energy here, but the perfect crystal's, comes from structures that the learned potential relaxed and DFT didn't. Fixed settings of the search for hops, unless a run says otherwise: BFGS relaxes the defect's forms to 0.015 eV/Å or for 150 steps, whichever comes first. Each hop is first relaxed halfway along, in up to 5 of the roomiest ways past the atoms in between. Only hops that may bear on a barrier, and a few more, get a band, by one of those ways. Another way gets one only if its middle lies below that band's top, so a lower way can be missed. A band starts with 5 to 9 images between its ends, and has springs of 1 eV/Å² and the improved tangent. FIRE moves it to 0.3 eV/Å or for 25 steps, and then, with its top image climbing and looser limits for the others, to 0.04 eV/Å or for 80 steps. A band that passes a resting place is split there. A top image that hasn't settled is then moved on its own, by BFGS. A hop is given up if its ends relax to other places, if over 0.12 eV/Å is left on its top image, or if an atom jumps over 2.2 Å between images. In a larger cell BFGS relaxes each form and saddle to 0.01 eV/Å or for 110 steps, with a saddle kept from moving along its unstable mode, or along its band if none is found. It counts as lost there if its fastest atom's distance to one of its 4 nearest neighbours changes by over 0.3 Å. Any band still running 120 minutes into the search is stopped, and so is any relaxation at 180 minutes. Fixed settings of the denser bands in PET-MAD: up to 12 hops that still have no saddle, and may decide the easiest path or the barrier that was asked for, get such bands from two starts, and keep the lower. Those have 7 to 35 images between their ends, whatever number the run has set, and springs of 5 eV/Å². FIRE moves them whole for up to 250 steps, and only then do their top images climb, by BFGS. They are given up 220 minutes into the search, and in this potential the search's other two limits on time are 180 minutes longer than usual. Within one search, any second potential only recalculates the energies, with no atom moved, and its figures aren't given here."]}, "run_times": {"this_calculation": ["The learned potential PET-MAD, relaxations and nudged elastic bands for an interstitial's hops, then single points of the smaller cell in PET-OMat (85 atoms, at least 13 paths, minima and saddles relaxed again with 253 atoms): 5.1 h on 16 vCPUs (AMD EPYC).", "The learned potential PET-OMat, relaxations and nudged elastic bands for an interstitial's hops, then single points of the smaller cell in PET-MAD (85 atoms, at least 42 paths, minima and saddles relaxed again with 253 atoms): 5.1 h on 16 vCPUs (AMD EPYC).", "Together these used 163 vCPU-hours."]}}